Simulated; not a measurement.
{"formula": "Ge5As2Te8", "space_group": "C2/m", "property": "orbital make-up of the electronic states", "method": {"name": "r²SCAN+rVV10, with Löwdin's projections of the states", "program": "our DFT code", "known_error": "In our tests on 61 crystals, our DFT code and VASP agreed within 0.05 eV on a centre and 1 point on a share nine times in ten, but another choice of orbitals often changes a share by 10 to 60% of itself, and typically moves a centre by 0.1 eV, or by 0.3 for an early metal's d and 0.7 for a metal's p."}, "notes": ["Our DFT code projects the states on free atoms' orbitals, made orthogonal by Löwdin's method, and our own script averages over energy, so counts and shares are approximate.", "A shell's centre is the mean energy of the middle 80% of its filled states, over all its element's atoms, and its marks are the means around their 10% and 90% points. Its count includes its share of the bonds, so a formally empty shell has one too.", "Energies are from the Fermi level, and states are counted down to −17 eV. A shell may have gaps between its marks, so its centre is a mean and needn't be a level. Weight in a distant band can pull a mark far out, and the centre too.", "Densities of states are of both spins, and are converged to about 5%, except beside narrow peaks and in dips. Those at the Fermi level are averaged over about 0.1 eV, so beside a steep edge they take in its tail.", "The rest of the states lies in shells that aren't named, such as most elements' outer s, or in no orbital, as between the atoms.", "These states are calculated without spin–orbit coupling, which would split Te 5p."], "caution": "The crystal's structure or ground state is in some doubt; see the notes after the results.", "structure": {"cell": {"a": 13.066, "b": 5.876, "c": 11.746, "beta": 117.02}, "sites": [["Ge", "2a", 0, 0, 0], ["Ge", "4i", 0.2476, 0, 0.8662], ["Ge", "4i", 0.4829, 0, 0.7366], ["As", "4i", 0.2524, 0, 0.3648], ["Te", "2b", 0, 0.5, 0], ["Te", "2d", 0, 0.5, 0.5], ["Te", "4i", 0.0046, 0, 0.251], ["Te", "4i", 0.2512, 0, 0.1268], ["Te", "4i", 0.2413, 0, 0.6215]], "relaxed_in": "r²SCAN+rVV10", "starting_structure": "a calculated one from the Materials Project"}, "values": {"filled_shells": {"Ge 4s": {"electrons_per_atom": 1.8, "centre_eV": -7.61, "lower_mark_eV": -11.6, "upper_mark_eV": -1.4}, "Ge 4p": {"electrons_per_atom": 2.3, "centre_eV": -4.03, "lower_mark_eV": null, "upper_mark_eV": -1.3}, "As 4s": {"electrons_per_atom": 1.9, "centre_eV": -10.88, "lower_mark_eV": -13.6, "upper_mark_eV": -4.0}, "As 4p": {"electrons_per_atom": 3.1, "centre_eV": -3.9, "lower_mark_eV": -9.0, "upper_mark_eV": -1.2}, "Te 5s": {"electrons_per_atom": 1.8, "centre_eV": -11.27, "lower_mark_eV": -13.1, "upper_mark_eV": -6.3}, "Te 5p": {"electrons_per_atom": 4.1, "centre_eV": -2.95, "lower_mark_eV": -7.1, "upper_mark_eV": -0.7}}, "states_at_the_fermi_level_per_eV_per_atom": 0.26, "mean_states_per_eV_per_atom_in_ranges_from_the_fermi_level": {"−1.5 to 0 eV": 0.54, "−0.3 to 0 eV": 0.37, "0 to 0.3 eV": 0.23, "0 to 1.5 eV": 0.35}, "shares_at_the_fermi_level_percent": {"Te 5p": 50, "As 4p": 17, "Ge 4p": 14, "Ge 4s": 12, "Te 5s": 3, "As 4s": 1, "the rest": 3}, "states_at_the_fermi_level_per_eV_per_atom_of_its_element": {"Ge 4s": 0.091, "Ge 4p": 0.11, "As 4s": 0.016, "As 4p": 0.33, "Te 5s": 0.014, "Te 5p": 0.24}}, "ground_state": {"method": "r²SCAN+rVV10", "program": "our DFT code", "energy_above_hull_meV_per_atom": 76, "magnetic_order": "none"}, "notes_on_the_results": {"notes": ["Part of Ge 4p lies far down, among the s bands, which pull its lower mark down to −11.0 eV, so that isn't given as a value.", "Within 1.5 eV of the Fermi level the density of states, per eV and atom and averaged over about 0.1 eV, is highest (0.62) at −1.15 eV. Within 1.5 eV of the Fermi level it is lowest (0.22) at +0.20 eV.", "The remaining notes are on the crystal's structure and ground state.", "Another structure of this formula, one from the Materials Project in space group P-3m1, whose strongest bonds, judged by their lengths, form layers, lies 38 meV per atom below the crystal."]}, "run_times": {"this_property": ["Our DFT code, r²SCAN+rVV10 single point with density of states (15 atoms, 7×7×7 k-mesh, 13×13×13 k-mesh for the density of states): 2.7 min on 16 vCPUs (AMD EPYC)."]}}